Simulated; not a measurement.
{"film": "amorphous In–Ga oxide (In:Ga = 3:1)", "defect": "two H in an oxygen vacancy", "method": "Plane-wave PAW DFT in VASP 6.6.1, with the potentials In_d, Ga_d_GW, Zn, O and H, at 450 eV, in a periodic amorphous cell of about 72 metal atoms, made self-consistent at the one k-point (¼, ¼, ¼). Each run begins with a rough one in PBEsol, which in a charged cell gives a BRMIX warning, as it starts from neutral atoms. Every run is a single point at a structure that r²SCAN relaxed in our DFT code, in a cell that a learned potential had quenched. A defect's structure is a minimum from a search about one site. It needn't be the lowest there, nor its charge the stable one. The cell has one defect for about 100 O, and a uniform background cancels any charge. Its O are matched to the perfect film's by the least movement, which also names any vacant site, and a distance from the defect is from the nearest of that site and its H. r²SCAN and LAK are meta-GGAs, and HSE06 is a screened hybrid. A quadrupole coupling, as NMR sees it, is C_Q = eQV_zz/h, where V_zz is the largest principal value in size of the electric field gradient at the nucleus, with the atoms at rest and no spin. η is that tensor's asymmetry, from 0 to 1, and near 1 the sign of C_Q means little. Q is 2.85783 for ²H, −25.58 for ¹⁷O, 772 for ¹¹⁵In, 107 for ⁷¹Ga and 122 for ⁶⁷Zn, in mb (Pyykkö, Mol. Phys. 116, 1328, 2018), the last good to 8%. The cores are frozen, so their polarisation is left out. The atoms described are any H, any hydroxyl's O, the nearest metal to any H on metal and, where electrons are trapped, the nearby metal or pair of metals whose spheres gain most s electrons in r²SCAN. Beside an H, those must also match the metals that hold the electrons in our DFT code. If that leaves no O or no metal, the most changed one is added, which is that within 4 Å whose 1s level the defect moves most, up or down. In, Ga and Zn count as bonded to O within 2.65, 2.35 and 2.5 Å, and to H within 2.45, 2.2 and 2.25, and H to O within 1.3.", "film's_making": "The film is modelled by 8 cubic, periodic and stoichiometric cells of 180 atoms, with no surface and no hydrogen of their own. A learned potential cooled each from a melt, at 10 K/ps from 1,900 to 700 K, at no pressure. r²SCAN relaxed the cells to zero pressure, though a cube keeps a shear stress of about 1 GPa, and aged them: it put a vacancy (neutral, and +2) or a proton at each O, or a hydride beside each metal atom, relaxed, undid that and relaxed again, and kept any form that was over 0.04 eV lower with no O–O or metal–metal bond. A wider search can still find lower ones. A sputtered or ALD film isn't made so, and its structure may differ.", "known_errors": "Against PySCF's r²SCAN with all electrons in 11 small molecules, the gradients at In, Ga and Zn were on average 10 to 12% too small with the usual potentials, and 2 to 4% with semicore ones, which free the next s and p shells. With either they were about 4% too small at O, and 3% too large at H. In four cells of amorphous InGaZnO₄, semicore potentials raised In's by 10%, Ga's by 9% and Zn's by 4%. No value here is corrected for that. In five defects' cells with the usual potentials, a cutoff of 600 eV or four k-points moved an element's in r²SCAN by under 1% on average. No larger cell was tried, and no second code has repeated a film.", "lab_check": "Against seven measured couplings of Zn, Ga and O in crystalline oxides and hydroxides, r²SCAN's median miss was 20%, which misses our bar of 15%, LAK's 20% and HSE06's 18%. r²SCAN's were 20 to 26% too small at three Ga, 43% at the one Zn, and up to 17% too large at three O. With semicore potentials, which we tried afterwards, its median miss was 18%. We found none at In or H, or in a film.", "series": "Quadrupole couplings: pairs of H in oxygen vacancies in amorphous In–Ga oxide (In:Ga = 3:1)", "cell": {"name": "cell 1, site 102", "atoms_with_no_defect": "In54 Ga18 O108", "side_Å": 13.27, "film's_density_g/cm³": 6.51}, "charge": "0", "hydrogen_is": "two H on metals", "metals_about_the_vacant_site_in_the_perfect_film": "In2Ga2", "atoms_within_4_Å_of_the_defect_or_described_below,_by_their_numbers_in_this_cell,_xyz_in_Å": "the vacant site: 0.30 -0.29 -1.22; H 179: 0.00 0.00 0.00; H 180: 0.73 -0.33 -1.94; Ga 57: 1.11 -0.88 0.78; Ga 61: -0.01 -1.48 -2.88; In 53: -1.71 0.38 -0.86; In 32: 0.80 1.49 -2.92; O 118: 0.26 -0.14 -4.28; O 168: -1.75 1.61 0.79; O 92: -1.89 -1.02 -2.45; O 169: 1.32 0.15 2.29; O 81: 1.82 1.93 -0.96; O 111: 0.26 -2.41 1.18; O 164: 2.36 -2.35 -2.71; O 158: 2.76 -0.82 -0.06; O 73: -1.00 2.15 -1.96; O 123: -0.23 -3.06 -1.78; In 20: -0.58 1.16 2.57; O 101: -2.57 -1.28 0.33; Ga 56: 3.31 0.91 -0.60; In 50: -0.62 3.26 -0.03; O 166: 0.14 -2.73 -4.37; O 143: 0.25 2.98 1.86; In 9: -1.72 -2.40 1.92; O 157: -1.68 -0.59 3.15; O 126: 4.23 0.64 -2.27; In 46: -2.47 -2.81 -1.21; O 131: 2.30 2.59 -3.76; In 48: 3.62 -2.61 -0.90; In 6: 3.90 -1.61 -3.87", "nuclei": [{"nucleus": "²H of atom 179", "is": "an H on metal", "neighbours_(and_how_many_O_each_metal_has)": "Ga at 1.62 Å (3 O), In at 1.95 Å (5 O); nearest O at 2.51 and 2.65 Å; H at 2.10 Å", "C_Q_MHz": {"r²SCAN": 0.093, "LAK": 0.097, "HSE06": 0.096}, "η": {"r²SCAN": 0.02, "LAK": 0.02, "HSE06": 0.02}}, {"nucleus": "²H of atom 180", "is": "an H on metal", "neighbours_(and_how_many_O_each_metal_has)": "Ga at 1.66 Å (4 O), In at 2.07 Å (5 O); nearest O at 2.39 and 2.69 Å; H at 2.10 Å", "C_Q_MHz": {"r²SCAN": 0.049, "LAK": 0.051, "HSE06": 0.05}, "η": {"r²SCAN": 0.49, "LAK": 0.49, "HSE06": 0.48}}, {"nucleus": "¹⁷O of atom 92", "is": "the most changed O within 4 Å", "neighbours_(and_how_many_O_each_metal_has)": "Ga at 1.98 Å (4 O), In at 2.13 Å (5 O), In at 2.24 Å (6 O), In at 2.25 Å (6 O)", "from_the_defect_Å": 2.62, "in_the_perfect_film": "Ga at 1.99 Å (5 O), In at 2.17 Å (6 O), In at 2.18 Å (6 O), In at 2.21 Å (6 O)", "moved_from_there_Å": 0.16, "in_the_perfect_film_in_r²SCAN": {"C_Q_MHz": -2.03, "η": 0.86}, "C_Q_MHz": {"r²SCAN": 2.26, "LAK": 2.14, "HSE06": 2.31}, "η": {"r²SCAN": 0.33, "LAK": 0.33, "HSE06": 0.37}}, {"nucleus": "⁷¹Ga of atom 57", "is": "the nearest metal to an H on metal", "neighbours": "O at 1.80, 1.84 and 1.85 Å; H at 1.62 Å; nearest metal Ga at 3.15 Å", "from_the_defect_Å": 1.62, "in_the_perfect_film": "O at 1.81, 1.85, 1.86 and 1.89 Å; nearest metal Ga at 3.05 Å", "moved_from_there_Å": 0.4, "in_the_perfect_film_in_r²SCAN": {"C_Q_MHz": 19.0, "η": 0.56}, "C_Q_MHz": {"r²SCAN": -13.8, "LAK": -13.8, "HSE06": -14.7}, "η": {"r²SCAN": 0.3, "LAK": 0.31, "HSE06": 0.36}}, {"nucleus": "⁷¹Ga of atom 61", "is": "the nearest metal to an H on metal", "neighbours": "O at 1.94, 1.95, 1.95 and 1.98 Å; H at 1.66 Å; nearest metal In at 2.96 Å", "from_the_defect_Å": 1.66, "in_the_perfect_film": "O at 1.89, 1.91, 1.98, 1.99 and 2.00 Å; nearest metal In at 2.96 Å", "moved_from_there_Å": 0.15, "in_the_perfect_film_in_r²SCAN": {"C_Q_MHz": 24.3, "η": 0.92}, "C_Q_MHz": {"r²SCAN": 22.3, "LAK": 22.7, "HSE06": 22.8}, "η": {"r²SCAN": 0.33, "LAK": 0.34, "HSE06": 0.35}}], "other_atoms_within_4_Å": {"columns": "the atom (and its neighbours), its distance from the defect in Å, C_Q in MHz in the perfect film in r²SCAN, the same here in r²SCAN, LAK and HSE06, and η here in r²SCAN", "rows": ["In 53 (5 O and 1 H, was 6 O) 1.95 173 -204 -204 -216 0.30", "In 32 (5 O and 1 H, was 6 O) 2.07 289 -213 -211 -224 0.97", "O 118 (In3Ga, was In2Ga) 2.39 3.83 2.24 2.01 2.39 0.17", "O 168 (In4) 2.51 -1.27 1.11 1.06 1.19 0.84", "O 169 (In2Ga) 2.65 6.09 5.45 4.99 5.75 0.45", "O 81 (In2Ga) 2.69 4.27 4.22 3.95 4.38 0.28", "O 111 (In2Ga) 2.70 5.08 4.56 4.18 4.82 0.84", "O 164 (In3) 2.71 -3.90 -4.22 -4.02 -4.45 0.82", "O 158 (InGa2) 2.77 4.52 5.19 4.86 5.41 0.37", "O 73 (In4) 2.86 0.91 1.62 1.50 1.72 0.29", "O 123 (In3Ga) 2.88 3.60 3.51 3.27 3.77 0.63", "In 20 (6 O) 2.88 -99 -151 -151 -159 0.97", "O 101 (In4) 2.89 1.53 1.90 1.80 1.97 0.53", "Ga 56 (4 O) 3.16 13.6 -12.4 -12.4 -12.7 0.93", "In 50 (5 O) 3.31 222 -230 -228 -242 0.88", "O 166 (In3Ga) 3.46 -1.65 1.09 1.07 1.11 0.85", "O 143 (In2Ga) 3.52 -4.32 4.44 3.99 4.72 0.86", "In 9 (6 O) 3.53 -120 -109 -109 -113 0.45", "O 157 (In4) 3.62 1.82 -1.76 -1.64 -1.84 0.83", "O 126 (Ga3) 3.65 3.25 3.28 3.09 3.44 0.14", "In 46 (6 O) 3.75 248 -246 -246 -258 0.80", "O 131 (In2Ga) 3.78 5.21 5.21 4.80 5.50 0.41", "In 48 (6 O) 3.83 -31 -44 -44 -46 0.21", "In 6 (5 O) 3.92 -286 -298 -296 -317 0.58"]}, "run_times": ["r²SCAN ground state, with core levels and field gradients, in VASP, 2 runs (180 to 181 atoms): 640 to 705 s each on 16 vCPUs (AMD EPYC, Intel Xeon).", "LAK ground state, with core levels and field gradients, in VASP (181 atoms): 1,111 s on 16 vCPUs (AMD EPYC).", "HSE06 ground state, with core levels and field gradients, in VASP (181 atoms): 2,958 s on 16 vCPUs (AMD EPYC)."]}